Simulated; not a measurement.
{"fragment": "CH3NHCH2CH2N(CH3)CH3", "formula": "C5H14N2", "face": "NiSi(111)", "about": "Part of a network of reactions for the thermal atomic layer deposition of NiSi on itself. The slab was cut from the crystal at rev-vdW-DF2's lattice (a = 5.156, b = 3.364, c = 5.600 Å), and is 8.2 Å thick, with its lowest 57% of atoms held and Ni and Si outermost. In rev-vdW-DF2 it had the lowest surface energy, by only 1 to 3%, of 39 endings of 9 low-index faces that aren't polar, each in its smallest cell, at chemical potentials midway between those of the film's equilibria with its two neighbouring solids. In rev-vdW-DF2's tests of this slab with Cl, CO and an adatom, a finer k-mesh than the energies' moved an energy of adsorption by up to 0.01 eV (0.8%), a wider cell (where the site was the same) by 0.009 eV (0.7%), and more held layers by 0.03 eV (2.3%), where the percentages are of those energies' mean size.", "method": "Plane-wave PAW DFT. rev-vdW-DF2 made the structures and vibrations, from starts that learned potentials proposed, and r²SCAN+rVV10, optB88-vdW and RPBE are single points on those structures. optB88-vdW is close kin to rev-vdW-DF2, so their agreement shows little, and RPBE has no dispersion, so it binds large fragments too weakly. A star marks what is adsorbed. Each fragment is alone in its cell on a clean face, where a film that grows is crowded and rough. Energies are electronic, with no zero-point energy unless they say so. The slab is Ni42Si48, with its lowest 51 atoms held, in a cell of 1.16 nm² by 25 Å, with a dipole correction. Its k-mesh is 2×2 shifted for structures and 3×3 shifted for energies, which are extrapolated from a Gaussian smearing of 0.2 eV. Each energy had a search for lower electronic states. rev-vdW-DF2's also tested for a magnet, and the other methods have spin only where it found one. Free molecules and solids were relaxed in rev-vdW-DF2 too, in cells and meshes of their own, and each method has one cutoff for them and the slab. Atoms count as bonded within 1.22 times the sum of their covalent radii plus 0.1 Å, and hollows of different stacking aren't told apart. Wavenumbers are with the slab held still, so by the reduced mass the stretch of a bond to one of its atoms is too low, by up to about half where that atom is much the lighter.", "search": "The learned potential PET-MAD relaxed 112 starts, which were made by docking it at random sites. It then tried 96 changes to the lowest. Another learned potential relaxed 144 more starts. DFT relaxed 5 of the proposed structures.", "known_errors": ["Against 9 binding energies of H, O and small molecules on Ru, Rh and Ir, derived from measurements, the mean absolute error was 0.33 eV (29% of the mean size) in rev-vdW-DF2, 0.49 (43%) in r²SCAN+rVV10, 0.33 (29%) in optB88-vdW and 0.29 (25%) in RPBE. In rev-vdW-DF2, all of them were too strong. RPBE's error is mostly that of NH₃ and two alkanes, which it binds too weakly or not at all. In rev-vdW-DF2, 7 differences between them of over 0.2 eV (0.61 on average) were 25% off, and 100% had the right sign. So rev-vdW-DF2 missed our pass mark (0.2 eV and 25%, with differences under 50% off and 85% right in sign). Trends between faces are barely tested. No measured case had a halogen, a precursor or a large ligand, or was on Mo or a compound.", "A random 75 early fragments were searched again, about three times as hard and from another seed. In rev-vdW-DF2 that found a state over 0.1 eV lower (3% of a mean formation energy) in 6 of them, by at most 0.8 eV. The larger ones among them had had about 50 to 65 starts on PET-MAD, where later ones have 112."], "adsorption_energy_eV": {"reaction": "CH3NHCH2CH2N(CH3)CH3(g) → CH3NHCH2CH2N(CH3)CH3*", "rev-vdW-DF2": -1.87, "r²SCAN+rVV10": -2.14, "optB88-vdW": -1.89, "RPBE": -0.14, "range": "2.00 eV, 132% of their mean size (0.27 eV without RPBE)", "signs": "agree"}, "formation_energy_eV": {"reaction": "5 CH4(g) + 2 NH3(g) → CH3NHCH2CH2N(CH3)CH3* + 6 H2(g)", "rev-vdW-DF2": 3.12, "r²SCAN+rVV10": 3.47, "optB88-vdW": 3.07, "RPBE": 5.93, "range": "2.86 eV, 73% of their mean size (0.40 eV without RPBE)", "signs": "agree"}, "desorption": {"about": "Whole, by detailed balance with an ideal gas, assuming that every collision sticks with no barrier, on 15 sites a nm². It may react sooner. The adsorbate's atoms vibrate harmonically on a rigid slab, with imaginary modes and those under 50 cm⁻¹ raised to that, which understates the entropy of what is loosely bound.", "°C": [200, 300, 400], "rev-vdW-DF2_zero_point_change_on_adsorbing_eV": 0.11, "free_energy_of_adsorption_at_10_Pa_eV": {"rev-vdW-DF2": [-0.24, 0.07, 0.39], "r²SCAN+rVV10": [-0.52, -0.2, 0.12], "optB88-vdW": [-0.27, 0.05, 0.36]}, "log10_rate_constant_per_s": {"rev-vdW-DF2": [1.3, 4.5, 6.8], "r²SCAN+rVV10": [-1.6, 2.1, 4.7], "optB88-vdW": [1.0, 4.3, 6.6], "range": [2.9, 2.4, 2.1]}, "unbound_at_this_structure_or_too_weakly_bound_for_a_rate_in": ["RPBE"]}, "in_rev-vdW-DF2": {"bonded": "N to 1 Si (×2)", "bonds_to_the_slab_Å": {"N5–Si(s)": [2.08], "N13–Si(s)": [2.12]}, "own_bonds_Å": {"C1–N5": 1.48, "N5–C7": 1.49, "C7–C10": 1.53, "C10–N13": 1.5, "N13–C14": 1.49, "N13–C18": 1.49}, "bader_charge_e": -0.06, "bader_charges_e": {"C1": 0.28, "N5": -1.13, "C7": 0.28, "C10": 0.27, "N13": -1.07, "C14": 0.26, "C18": 0.27}, "work_function_eV": {"clean": 4.92, "with_it": 3.0}, "largest_move_of_a_slab_atom_Å": 0.19, "wavenumbers_cm-1": "73 86 100 147 162 185 189 218 223 259 287 296 312 384 410 443 483 529 768 828 865 950 993 999 1016 1025 1074 1078 1127 1131 1165 1171 1212 1282 1298 1327 1366 1383 1392 1405 1407 1414 1420 1426 1432 1435 1439 1442 1458 2867 2903 2915 2924 2928 2935 2954 2999 3007 3014 3029 3030 3040 3152", "poses_and_their_eV_above_it_on_the_structures_mesh": [["N to 1 Si (×2)", 0.0], ["N to 1 Si (×2)", 0.04], ["N to 1 Si (×2)", 0.06], ["N to 1 Si", 0.09], ["N to 1 Si", 0.15]], "structure_Å": "C1 0.00 0.00 2.50; H2 -0.56 -0.81 2.01; H3 -0.56 0.93 2.35; H4 0.11 -0.22 3.57; N5 1.33 0.11 1.86; H6 1.75 -0.84 1.84; C7 2.28 0.98 2.59; H8 2.41 0.59 3.61; H9 3.25 0.88 2.06; C10 1.82 2.44 2.63; H11 1.60 2.74 3.67; H12 0.90 2.57 2.04; N13 2.79 3.45 2.09; C14 2.22 4.79 2.41; H15 1.25 4.89 1.91; H16 2.10 4.88 3.50; H17 2.90 5.57 2.04; C18 4.11 3.34 2.77; H19 4.60 2.39 2.50; H20 4.75 4.16 2.43; H21 3.97 3.40 3.86; Si(s) 1.51 0.36 -0.19; Si(s) 3.14 3.30 0.00"}, "run_times": ["a search for a fragment's poses with the learned potential PET-MAD (111 atoms): 940 s on 16 vCPUs (AMD EPYC).", "relaxations with a learned potential, and not DFT (111 atoms): 26 s on one shared H100.", "rev-vdW-DF2 relaxation of a slab, 6 runs (90 to 111 atoms): 40 to 278 s each on 16 vCPUs (AMD EPYC).", "rev-vdW-DF2 single point on a slab, with a search for lower electronic states, 3 runs (90 to 111 atoms): 27 to 386 s each on 16 vCPUs (AMD EPYC).", "r²SCAN+rVV10 single point on a slab, with a search for lower electronic states, 2 runs (90 to 111 atoms): 126 to 245 s each on 16 vCPUs (AMD EPYC).", "optB88-vdW single point on a slab, with a search for lower electronic states, 2 runs (90 to 111 atoms): 44 to 106 s each on 16 vCPUs (AMD EPYC).", "RPBE single point on a slab, with a search for lower electronic states, 2 runs (90 to 111 atoms): 29 to 82 s each on 16 vCPUs (AMD EPYC).", "rev-vdW-DF2 force constants of an adsorbate by finite differences in the DFT code, 4 runs (111 atoms): 622 to 818 s each on 16 vCPUs (AMD EPYC)."]}